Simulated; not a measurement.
{"formula": "SrNiPdAs2", "space_group": "P4/nmm", "property": "band gap", "method": {"name": "HSE06, without phonons or spin–orbit coupling", "program": "dft", "known_error": "In our tests HSE06 closed several narrow gaps, of up to 0.3 eV, and an optical one of 0.75 eV. A zero can also be false where the real crystal has a lower symmetry."}, "structure": {"origin_choice": 2, "cell": {"a": 4.329, "c": 10.017}, "sites": [["Sr", "2c", 0.25, 0.25, 0.2435], ["Ni", "2a", 0.75, 0.25, 0], ["Pd", "2c", 0.25, 0.25, 0.6326], ["As", "2b", 0.75, 0.25, 0.5], ["As", "2c", 0.25, 0.25, 0.889]], "relaxed_in": "r²SCAN", "starting_structure": "a calculated one from the Open Quantum Materials Database"}, "values": {"band_gap_eV": 0.0}, "ground_state": {"method": "r²SCAN", "program": "dft", "energy_above_hull_meV_per_atom": 58, "band_gap_eV": 0.0, "magnetic_order": "none"}, "run_times": {"this_property": ["HSE06 single point with band energies (10 atoms, 147 k-points, bands at 8 k-points): 50 s on 16 vCPUs (Intel Xeon)."]}}